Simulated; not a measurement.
{"material": "amorphous Ti₀.₆Ga₀.₄O₁.₈ on 4H-SiC", "family": "amorphous insulators on GaN and silicon carbide", "design": {"channel": "4H-SiC", "host": "Ti", "guest": "Ga", "share": 0.4, "nitrogen": 0}, "what": "one periodic stack of amorphous Ti₀.₆Ga₀.₄O₁.₈ and 4H-SiC(0001), with two interfaces", "formula": "Ga14Ti21C120H24O75Si120", "method": "Quenched from the melt with the learned potential PET-MAD, and partly relaxed in r²SCAN with the channel's inner planes held. The barriers use this stack's line-up, HSE06 edges for the channel, and dielectric-dependent PBE0 edges for the vibrating glass. The channel is two mirrored halves, whose backs are capped with hydrogen and face each other across a gap.", "check_against_measurements": {"summary": "Barriers for holes were compared with 18 photoemission values from three groups, mostly of simple oxides on GaN. A change of insulator within one group's values was 0.63 eV off, against 1.03 eV for predicting no change, but among the metal oxides alone it was hardly better than predicting no change. Barriers for electrons failed the same check (1.6 eV off, no better than no change), and oxynitrides, the interface's own dipole and the other properties are unchecked.", "properties": {"barrier for holes": {"bar": "missed, with an error in a change of 0.63 eV, where 0.5 was allowed and predicting no change gives 1.03", "least_change_taken_as_resolved": "0.65 eV"}}, "failed": {"barrier for electrons": "an error in a change of 1.63 eV, against a bar of 0.50 and 1.60 for predicting no change"}}, "known_limit": "Against 12 measured cases on GaN and SiC, ten of this method's conduction edges were within about 0.8 eV, as often high as low. MgO's was about 3 eV too low, and that of an oxide of Al and Ti 1.5 eV too high. So a change in the barrier for electrons between insulators was no better than predicting none.", "caveats": ["By our own rule, a cell is partly crystallised if its cations' strongest Bragg peak is over half a perfect crystal's. Glassy ones have 0.15 to 0.4 of it, and some lie between.", "The hybrid's gaps of these glasses can miss those of real films by about 2 eV either way. Silica's is 9.9 eV against a measured 8.9 (Afanas'ev and Stesmans, 2000), and MgO's barriers on GaN are 2.3 eV for holes and 0.1 for electrons, against a measured 1.2 and 2.8 (Supardan and colleagues, 2019)."], "quench_ps": 13.8, "partly_crystallised": false, "strongest_bragg_peak_of_the_cations": 0.223, "barriers_ev": {"electrons": 0.079, "holes": 1.94}, "r2scan_gap_at_one_k_point_ev": 1.93, "largest_force_left_ev_angstrom": 0.089, "structure_from_learned_potential": {"lattice_angstrom": [[9.228, 5.328, 0.0], [-9.228, 5.328, 0.0], [0.0, 0.0, 44.258]], "sites_fractional": [["Si", 0.998, 0.5017, 0.6182], ["Si", 0.1665, 0.8348, 0.6188], ["Si", 0.9977, 0.0014, 0.6195], ["Si", 0.1655, 0.3373, 0.6197], ["Si", 0.3295, 0.668, 0.6201], ["Si", 0.3293, 0.1648, 0.619], ["Si", 0.4958, 0.5047, 0.6197], ["Si", 0.6619, 0.8355, 0.6223], ["Si", 0.4971, 0.0029, 0.6194], ["Si", 0.6662, 0.3343, 0.6193], ["Si", 0.8304, 0.6666, 0.6183], ["Si", 0.8317, 0.1692, 0.6195], ["C", 0.1644, 0.6677, 0.6047], ["C", 0.3315, 0.0005, 0.6042], ["C", 0.1645, 0.169, 0.6055], ["C", 0.3301, 0.5024, 0.6046], ["C", 0.4969, 0.8348, 0.6061], ["C", 0.4982, 0.3354, 0.6064], ["C", 0.6646, 0.6702, 0.6059], ["C", 0.8301, 0.0007, 0.6062], ["C", 0.665, 0.1674, 0.605], ["C", 0.831, 0.5001, 0.6042], ["C", 0.9989, 0.8348, 0.6054], ["C", 0.9981, 0.3343, 0.6051], ["Si", 0.1666, 0.6669, 0.5623], ["Si", 0.3331, 0.9998, 0.5621], ["Si", 0.1662, 0.1672, 0.5626], ["Si", 0.3327, 0.5005, 0.5624], ["Si", 0.4996, 0.8334, 0.5631], ["Si", 0.4997, 0.3338, 0.5629], ["Si", 0.666, 0.6677, 0.5629], ["Si", 0.8323, 0.9997, 0.563], ["Si", 0.6664, 0.1666, 0.5624], ["Si", 0.8328, 0.4997, 0.562], ["Si", 1.0, 0.8337, 0.5625], ["Si", 0.9997, 0.3333, 0.5624], ["C", 0.1667, 0.5, 0.5482], ["C", 0.3333, 0.8333, 0.5482], ["C", 0.1667, 1.0, 0.5482], ["C", 0.3333, 0.3333, 0.5482], ["C", 0.5, 0.6667, 0.5482], ["C", 0.5, 0.1667, 0.5482], ["C", 0.6667, 0.5, 0.5482], ["C", 0.8333, 0.8333, 0.5482], ["C", 0.6667, 1.0, 0.5482], ["C", 0.8333, 0.3333, 0.5482], ["C", 0.0, 0.6667, 0.5482], ["C", 0.0, 0.1667, 0.5482], ["Si", 0.1667, 0.5, 0.5054], ["Si", 0.3333, 0.8333, 0.5054], ["Si", 0.1667, 1.0, 0.5054], ["Si", 0.3333, 0.3333, 0.5054], ["Si", 0.5, 0.6667, 0.5054], ["Si", 0.5, 0.1667, 0.5054], ["Si", 0.6667, 0.5, 0.5054], ["Si", 0.8333, 0.8333, 0.5054], ["Si", 0.6667, 1.0, 0.5054], ["Si", 0.8333, 0.3333, 0.5054], ["Si", 0.0, 0.6667, 0.5054], ["Si", 0.0, 0.1667, 0.5054], ["C", 0.1667, 0.6667, 0.4912], ["C", 0.3333, 0.0, 0.4912], ["C", 0.1667, 0.1667, 0.4912], ["C", 0.3333, 0.5, 0.4912], ["C", 0.5, 0.8333, 0.4912], ["C", 0.5, 0.3333, 0.4912], ["C", 0.6667, 0.6667, 0.4912], ["C", 0.8333, 0.0, 0.4912], ["C", 0.6667, 0.1667, 0.4912], ["C", 0.8333, 0.5, 0.4912], ["C", 0.0, 0.8333, 0.4912], ["C", 0.0, 0.3333, 0.4912], ["Si", 0.1667, 0.6667, 0.4485], ["Si", 0.3333, 0.0, 0.4485], ["Si", 0.1667, 0.1667, 0.4485], ["Si", 0.3333, 0.5, 0.4485], ["Si", 0.5, 0.8333, 0.4485], ["Si", 0.5, 0.3333, 0.4485], ["Si", 0.6667, 0.6667, 0.4485], ["Si", 0.8333, 0.0, 0.4485], ["Si", 0.6667, 0.1667, 0.4485], ["Si", 0.8333, 0.5, 0.4485], ["Si", 0.0, 0.8333, 0.4485], ["Si", 0.0, 0.3333, 0.4485], ["C", 1.0, 0.5, 0.4344], ["C", 0.1667, 0.8333, 0.4344], ["C", 0.0, 0.0, 0.4344], ["C", 0.1667, 0.3333, 0.4344], ["C", 0.3333, 0.6667, 0.4344], ["C", 0.3333, 0.1667, 0.4344], ["C", 0.5, 0.5, 0.4344], ["C", 0.6667, 0.8333, 0.4344], ["C", 0.5, 1.0, 0.4344], ["C", 0.6667, 0.3333, 0.4344], ["C", 0.8333, 0.6667, 0.4344], ["C", 0.8333, 0.1667, 0.4344], ["Si", 1.0, 0.5, 0.3916], ["Si", 0.1667, 0.8333, 0.3916], ["Si", 0.0, 0.0, 0.3916], ["Si", 0.1667, 0.3333, 0.3916], ["Si", 0.3333, 0.6667, 0.3916], ["Si", 0.3333, 0.1667, 0.3916], ["Si", 0.5, 0.5, 0.3916], ["Si", 0.6667, 0.8333, 0.3916], ["Si", 0.5, 1.0, 0.3916], ["Si", 0.6667, 0.3333, 0.3916], ["Si", 0.8333, 0.6667, 0.3916], ["Si", 0.8333, 0.1667, 0.3916], ["C", 0.1667, 0.6667, 0.3774], ["C", 0.3333, 0.0, 0.3774], ["C", 0.1667, 0.1667, 0.3774], ["C", 0.3333, 0.5, 0.3774], ["C", 0.5, 0.8333, 0.3774], ["C", 0.5, 0.3333, 0.3774], ["C", 0.6667, 0.6667, 0.3774], ["C", 0.8333, 0.0, 0.3774], ["C", 0.6667, 0.1667, 0.3774], ["C", 0.8333, 0.5, 0.3774], ["C", 0.0, 0.8333, 0.3774], ["C", 0.0, 0.3333, 0.3774], ["H", 0.1667, 0.6667, 0.3532], ["H", 0.3333, 0.0, 0.3532], ["H", 0.1667, 0.1667, 0.3532], ["H", 0.3333, 0.5, 0.3532], ["H", 0.5, 0.8333, 0.3532], ["H", 0.5, 0.3333, 0.3532], ["H", 0.6667, 0.6667, 0.3532], ["H", 0.8333, 0.0, 0.3532], ["H", 0.6667, 0.1667, 0.3532], ["H", 0.8333, 0.5, 0.3532], ["H", 0.0, 0.8333, 0.3532], ["H", 0.0, 0.3333, 0.3532], ["Si", 0.0003, 0.5005, 0.9995], ["Si", 0.1659, 0.8315, 0.0012], ["Si", 0.0016, 0.0044, 0.0003], ["Si", 0.1696, 0.3334, 0.0013], ["Si", 0.3343, 0.6662, 0.9996], ["Si", 0.3298, 0.1637, 0.0008], ["Si", 0.501, 0.5023, 0.0008], ["Si", 0.6741, 0.8405, 0.9988], ["Si", 0.497, 0.002, 0.9986], ["Si", 0.672, 0.3353, 0.9989], ["Si", 0.8332, 0.6682, 0.9994], ["Si", 0.8341, 0.1676, 0.0008], ["C", 0.1675, 0.6656, 0.0141], ["C", 0.332, 0.9989, 0.0149], ["C", 0.1669, 0.1668, 0.0155], ["C", 0.3353, 0.5017, 0.0147], ["C", 0.5024, 0.8358, 0.0122], ["C", 0.5013, 0.3333, 0.0128], ["C", 0.6678, 0.6699, 0.0138], ["C", 0.8359, 0.0029, 0.015], ["C", 0.6659, 0.1664, 0.0135], ["C", 0.8352, 0.5024, 0.0141], ["C", 1.0, 0.8351, 0.0134], ["C", 0.0011, 0.3347, 0.0139], ["Si", 0.1667, 0.6662, 0.0569], ["Si", 0.3332, 0.9998, 0.0571], ["Si", 0.1665, 0.1664, 0.0574], ["Si", 0.3338, 0.5005, 0.0572], ["Si", 0.5007, 0.834, 0.056], ["Si", 0.5005, 0.3333, 0.0564], ["Si", 0.6669, 0.6676, 0.0567], ["Si", 0.8337, 0.0004, 0.0571], ["Si", 0.6662, 0.1664, 0.0565], ["Si", 0.8336, 0.5004, 0.0567], ["Si", 0.9998, 0.8337, 0.0566], ["Si", 0.0, 0.3336, 0.0568], ["C", 0.1667, 0.5, 0.071], ["C", 0.3333, 0.8333, 0.071], ["C", 0.1667, 1.0, 0.071], ["C", 0.3333, 0.3333, 0.071], ["C", 0.5, 0.6667, 0.071], ["C", 0.5, 0.1667, 0.071], ["C", 0.6667, 0.5, 0.071], ["C", 0.8333, 0.8333, 0.071], ["C", 0.6667, 1.0, 0.071], ["C", 0.8333, 0.3333, 0.071], ["C", 0.0, 0.6667, 0.071], ["C", 0.0, 0.1667, 0.071], ["Si", 0.1667, 0.5, 0.1138], ["Si", 0.3333, 0.8333, 0.1138], ["Si", 0.1667, 1.0, 0.1138], ["Si", 0.3333, 0.3333, 0.1138], ["Si", 0.5, 0.6667, 0.1138], ["Si", 0.5, 0.1667, 0.1138], ["Si", 0.6667, 0.5, 0.1138], ["Si", 0.8333, 0.8333, 0.1138], ["Si", 0.6667, 1.0, 0.1138], ["Si", 0.8333, 0.3333, 0.1138], ["Si", 0.0, 0.6667, 0.1138], ["Si", 0.0, 0.1667, 0.1138], ["C", 0.1667, 0.6667, 0.128], ["C", 0.3333, 0.0, 0.128], ["C", 0.1667, 0.1667, 0.128], ["C", 0.3333, 0.5, 0.128], ["C", 0.5, 0.8333, 0.128], ["C", 0.5, 0.3333, 0.128], ["C", 0.6667, 0.6667, 0.128], ["C", 0.8333, 0.0, 0.128], ["C", 0.6667, 0.1667, 0.128], ["C", 0.8333, 0.5, 0.128], ["C", 0.0, 0.8333, 0.128], ["C", 0.0, 0.3333, 0.128], ["Si", 0.1667, 0.6667, 0.1707], ["Si", 0.3333, 0.0, 0.1707], ["Si", 0.1667, 0.1667, 0.1707], ["Si", 0.3333, 0.5, 0.1707], ["Si", 0.5, 0.8333, 0.1707], ["Si", 0.5, 0.3333, 0.1707], ["Si", 0.6667, 0.6667, 0.1707], ["Si", 0.8333, 0.0, 0.1707], ["Si", 0.6667, 0.1667, 0.1707], ["Si", 0.8333, 0.5, 0.1707], ["Si", 0.0, 0.8333, 0.1707], ["Si", 0.0, 0.3333, 0.1707], ["C", 1.0, 0.5, 0.1848], ["C", 0.1667, 0.8333, 0.1848], ["C", 0.0, 0.0, 0.1848], ["C", 0.1667, 0.3333, 0.1848], ["C", 0.3333, 0.6667, 0.1848], ["C", 0.3333, 0.1667, 0.1848], ["C", 0.5, 0.5, 0.1848], ["C", 0.6667, 0.8333, 0.1848], ["C", 0.5, 1.0, 0.1848], ["C", 0.6667, 0.3333, 0.1848], ["C", 0.8333, 0.6667, 0.1848], ["C", 0.8333, 0.1667, 0.1848], ["Si", 1.0, 0.5, 0.2276], ["Si", 0.1667, 0.8333, 0.2276], ["Si", 0.0, 0.0, 0.2276], ["Si", 0.1667, 0.3333, 0.2276], ["Si", 0.3333, 0.6667, 0.2276], ["Si", 0.3333, 0.1667, 0.2276], ["Si", 0.5, 0.5, 0.2276], ["Si", 0.6667, 0.8333, 0.2276], ["Si", 0.5, 1.0, 0.2276], ["Si", 0.6667, 0.3333, 0.2276], ["Si", 0.8333, 0.6667, 0.2276], ["Si", 0.8333, 0.1667, 0.2276], ["C", 0.1667, 0.6667, 0.2418], ["C", 0.3333, 0.0, 0.2418], ["C", 0.1667, 0.1667, 0.2418], ["C", 0.3333, 0.5, 0.2418], ["C", 0.5, 0.8333, 0.2418], ["C", 0.5, 0.3333, 0.2418], ["C", 0.6667, 0.6667, 0.2418], ["C", 0.8333, 0.0, 0.2418], ["C", 0.6667, 0.1667, 0.2418], ["C", 0.8333, 0.5, 0.2418], ["C", 0.0, 0.8333, 0.2418], ["C", 0.0, 0.3333, 0.2418], ["H", 0.1667, 0.6667, 0.266], ["H", 0.3333, 0.0, 0.266], ["H", 0.1667, 0.1667, 0.266], ["H", 0.3333, 0.5, 0.266], ["H", 0.5, 0.8333, 0.266], ["H", 0.5, 0.3333, 0.266], ["H", 0.6667, 0.6667, 0.266], ["H", 0.8333, 0.0, 0.266], ["H", 0.6667, 0.1667, 0.266], ["H", 0.8333, 0.5, 0.266], ["H", 0.0, 0.8333, 0.266], ["H", 0.0, 0.3333, 0.266], ["Ti", 0.1999, 0.3921, 0.8831], ["O", 0.7511, 0.9799, 0.9], ["O", 0.6823, 0.3358, 0.6566], ["O", 0.1816, 0.8369, 0.656], ["Ti", 0.8488, 0.0329, 0.9396], ["O", 0.4788, 0.5163, 0.6559], ["O", 0.6132, 0.7409, 0.8446], ["O", 0.3406, 0.3566, 0.8128], ["Ti", 0.8251, 0.4002, 0.9294], ["Ti", 0.9921, 0.0117, 0.6967], ["Ti", 0.6136, 0.2638, 0.8426], ["O", 0.8001, 0.4431, 0.8525], ["O", 0.2461, 0.4991, 0.761], ["Ga", 0.6871, 0.7994, 0.8828], ["Ga", 0.095, 0.4164, 0.7845], ["O", 0.2764, 0.8247, 0.9142], ["O", 0.7376, 0.1722, 0.8378], ["O", 0.236, 0.0631, 0.9122], ["Ti", 0.5373, 0.0726, 0.743], ["O", 0.5733, 0.6594, 0.913], ["O", 0.6367, 0.0655, 0.7756], ["O", 0.3255, 0.6533, 0.9625], ["O", 0.3169, 0.5307, 0.8573], ["O", 0.7041, 0.7074, 0.762], ["Ga", 0.6639, 0.1605, 0.68], ["O", 0.5656, 0.4587, 0.8514], ["O", 0.5272, 0.2421, 0.808], ["O", 0.3155, 0.362, 0.9149], ["O", 0.9902, 0.5572, 0.9086], ["O", 0.4719, 0.0056, 0.9619], ["O", 0.8285, 0.6691, 0.9626], ["O", 0.3606, 0.3646, 0.7038], ["Ti", 0.1502, 0.6425, 0.9313], ["O", 0.8321, 0.1827, 0.6569], ["O", 0.2287, 0.5408, 0.9127], ["O", 0.6302, 0.2752, 0.7482], ["O", 0.3166, 0.139, 0.6553], ["O", 0.8558, 0.7551, 0.8175], ["O", 0.2952, 0.8425, 0.7053], ["Ti", 0.7155, 0.7774, 0.8022], ["Ti", 0.0032, 0.5184, 0.8507], ["Ga", 0.1797, 0.9924, 0.7521], ["Ga", 0.7322, 0.5484, 0.8738], ["O", 0.837, 0.3357, 0.7024], ["O", 0.99, 0.6395, 0.7035], ["O", 0.0236, 0.1657, 0.9159], ["Ti", 0.3089, 0.9687, 0.9393], ["O", 0.3048, 0.1407, 0.9642], ["O", 0.7054, 0.4763, 0.9128], ["O", 0.0009, 0.5015, 0.9622], ["Ti", 0.1856, 0.1958, 0.9364], ["O", 0.4631, 0.3949, 0.7562], ["O", 0.7969, 0.971, 0.797], ["Ga", 0.2785, 0.1084, 0.8723], ["O", 0.0231, 0.2391, 0.805], ["O", 0.9315, 0.0702, 0.8517], ["O", 0.3646, 0.0302, 0.7589], ["Ti", 0.8223, 0.3966, 0.7434], ["O", 0.6238, 0.0066, 0.7111], ["Ga", 0.6343, 0.8358, 0.6998], ["Ti", 0.1732, 0.6761, 0.6861], ["O", 0.9914, 0.1697, 0.7059], ["O", 0.9965, 0.5058, 0.6556], ["O", 0.4977, 0.0227, 0.6564], ["O", 0.4825, 0.6564, 0.7158], ["O", 0.0661, 0.7039, 0.8565], ["O", 0.7908, 0.2558, 0.9054], ["Ti", 0.8345, 0.5176, 0.6798], ["O", 0.7041, 0.5022, 0.7107], ["O", 0.8967, 0.3132, 0.7691], ["O", 0.1641, 0.3497, 0.6568], ["O", 0.0625, 0.5158, 0.8143], ["O", 0.8163, 0.8508, 0.7094], ["Ti", 0.313, 0.0085, 0.6831], ["O", 0.9968, 0.9993, 0.6563], ["O", 0.0216, 0.356, 0.8693], ["O", 0.3162, 0.6629, 0.6571], ["Ga", 0.3847, 0.55, 0.9353], ["O", 0.1914, 0.1159, 0.7835], ["Ti", 0.8379, 0.6998, 0.7391], ["O", 0.5039, 0.6306, 0.7962], ["Ga", 0.0039, 0.3261, 0.6835], ["O", 0.4887, 0.1611, 0.7035], ["O", 0.6947, 0.3411, 0.9626], ["O", 0.0022, 0.0233, 0.9628], ["Ga", 0.5157, 0.346, 0.718], ["O", 0.8284, 0.6495, 0.6549], ["Ga", 0.4369, 0.5626, 0.7558], ["Ti", 0.3449, 0.5, 0.6851], ["O", 0.1639, 0.5043, 0.7006], ["O", 0.7068, 0.867, 0.962], ["Ga", 0.8471, 0.1629, 0.8748], ["O", 0.167, 0.8219, 0.9637], ["O", 0.8359, 0.748, 0.8801], ["O", 0.5042, 0.5131, 0.9631], ["O", 0.176, 0.0274, 0.7096], ["Ga", 0.6725, 0.596, 0.9382], ["Ti", 0.8011, 0.1409, 0.7983], ["Ti", 0.4607, 0.5378, 0.834], ["O", 0.4681, 0.1608, 0.8679], ["Ga", 0.983, 0.8121, 0.8489], ["O", 0.6534, 0.8422, 0.6585], ["Ti", 0.3838, 0.2586, 0.7869], ["Ti", 0.0888, 0.1428, 0.8294], ["O", 0.8619, 0.5604, 0.7606], ["O", 0.8351, 0.1631, 0.9633], ["O", 0.9995, 0.8452, 0.7529], ["O", 0.1401, 0.9929, 0.8434], ["O", 0.1872, 0.3297, 0.965], ["O", 0.2144, 0.2417, 0.8626]]}, "structure_after_r2scan": {"lattice_angstrom": [[9.228, 5.328, 0.0], [-9.228, 5.328, 0.0], [0.0, 0.0, 44.258]], "sites_fractional": [["Si", 0.9999, 0.5019, 0.6179], ["Si", 0.1682, 0.8342, 0.6183], ["Si", 0.0001, 0.0009, 0.6193], ["Si", 0.1675, 0.3365, 0.6191], ["Si", 0.3315, 0.6671, 0.6194], ["Si", 0.3313, 0.1641, 0.6189], ["Si", 0.4973, 0.5038, 0.6191], ["Si", 0.6656, 0.8343, 0.6213], ["Si", 0.4995, 0.0022, 0.6188], ["Si", 0.6682, 0.3334, 0.619], ["Si", 0.8307, 0.6649, 0.6182], ["Si", 0.8347, 0.1685, 0.6189], ["C", 0.1663, 0.6674, 0.6045], ["C", 0.3333, 0.0001, 0.604], ["C", 0.1666, 0.1683, 0.6054], ["C", 0.3319, 0.5016, 0.6043], ["C", 0.4994, 0.8343, 0.606], ["C", 0.4999, 0.3346, 0.6065], ["C", 0.666, 0.6687, 0.6054], ["C", 0.8328, 0.0004, 0.6059], ["C", 0.6673, 0.1669, 0.6048], ["C", 0.8325, 0.4995, 0.6041], ["C", 0.9996, 0.8335, 0.6056], ["C", 0.0002, 0.3345, 0.6049], ["Si", 0.1668, 0.6668, 0.5621], ["Si", 0.3333, 0.9997, 0.562], ["Si", 0.1666, 0.1671, 0.5626], ["Si", 0.3329, 0.5003, 0.5622], ["Si", 0.4999, 0.8333, 0.5629], ["Si", 0.5, 0.3336, 0.5629], ["Si", 0.6663, 0.6673, 0.5627], ["Si", 0.8329, 0.9997, 0.5628], ["Si", 0.6668, 0.1665, 0.5623], ["Si", 0.833, 0.4996, 0.5619], ["Si", 0.9999, 0.8333, 0.5625], ["Si", 0.0001, 0.3334, 0.5623], ["C", 0.1667, 0.5, 0.5482], ["C", 0.3333, 0.8333, 0.5482], ["C", 0.1667, 1.0, 0.5482], ["C", 0.3333, 0.3333, 0.5482], ["C", 0.5, 0.6667, 0.5482], ["C", 0.5, 0.1667, 0.5482], ["C", 0.6667, 0.5, 0.5482], ["C", 0.8333, 0.8333, 0.5482], ["C", 0.6667, 1.0, 0.5482], ["C", 0.8333, 0.3333, 0.5482], ["C", 0.0, 0.6667, 0.5482], ["C", 0.0, 0.1667, 0.5482], ["Si", 0.1667, 0.5, 0.5054], ["Si", 0.3333, 0.8333, 0.5054], ["Si", 0.1667, 1.0, 0.5054], ["Si", 0.3333, 0.3333, 0.5054], ["Si", 0.5, 0.6667, 0.5054], ["Si", 0.5, 0.1667, 0.5054], ["Si", 0.6667, 0.5, 0.5054], ["Si", 0.8333, 0.8333, 0.5054], ["Si", 0.6667, 1.0, 0.5054], ["Si", 0.8333, 0.3333, 0.5054], ["Si", 0.0, 0.6667, 0.5054], ["Si", 0.0, 0.1667, 0.5054], ["C", 0.1667, 0.6667, 0.4912], ["C", 0.3333, 0.0, 0.4912], ["C", 0.1667, 0.1667, 0.4912], ["C", 0.3333, 0.5, 0.4912], ["C", 0.5, 0.8333, 0.4912], ["C", 0.5, 0.3333, 0.4912], ["C", 0.6667, 0.6667, 0.4912], ["C", 0.8333, 0.0, 0.4912], ["C", 0.6667, 0.1667, 0.4912], ["C", 0.8333, 0.5, 0.4912], ["C", 0.0, 0.8333, 0.4912], ["C", 0.0, 0.3333, 0.4912], ["Si", 0.1667, 0.6667, 0.4485], ["Si", 0.3333, 0.0, 0.4485], ["Si", 0.1667, 0.1667, 0.4485], ["Si", 0.3333, 0.5, 0.4485], ["Si", 0.5, 0.8333, 0.4485], ["Si", 0.5, 0.3333, 0.4485], ["Si", 0.6667, 0.6667, 0.4485], ["Si", 0.8333, 0.0, 0.4485], ["Si", 0.6667, 0.1667, 0.4485], ["Si", 0.8333, 0.5, 0.4485], ["Si", 0.0, 0.8333, 0.4485], ["Si", 0.0, 0.3333, 0.4485], ["C", 1.0, 0.5, 0.4344], ["C", 0.1667, 0.8333, 0.4344], ["C", 0.0, 0.0, 0.4344], ["C", 0.1667, 0.3333, 0.4344], ["C", 0.3333, 0.6667, 0.4344], ["C", 0.3333, 0.1667, 0.4344], ["C", 0.5, 0.5, 0.4344], ["C", 0.6667, 0.8333, 0.4344], ["C", 0.5, 1.0, 0.4344], ["C", 0.6667, 0.3333, 0.4344], ["C", 0.8333, 0.6667, 0.4344], ["C", 0.8333, 0.1667, 0.4344], ["Si", 1.0, 0.5, 0.3916], ["Si", 0.1667, 0.8333, 0.3916], ["Si", 0.0, 0.0, 0.3916], ["Si", 0.1667, 0.3333, 0.3916], ["Si", 0.3333, 0.6667, 0.3916], ["Si", 0.3333, 0.1667, 0.3916], ["Si", 0.5, 0.5, 0.3916], ["Si", 0.6667, 0.8333, 0.3916], ["Si", 0.5, 1.0, 0.3916], ["Si", 0.6667, 0.3333, 0.3916], ["Si", 0.8333, 0.6667, 0.3916], ["Si", 0.8333, 0.1667, 0.3916], ["C", 0.1667, 0.6667, 0.3774], ["C", 0.3333, 0.0, 0.3774], ["C", 0.1667, 0.1667, 0.3774], ["C", 0.3333, 0.5, 0.3774], ["C", 0.5, 0.8333, 0.3774], ["C", 0.5, 0.3333, 0.3774], ["C", 0.6667, 0.6667, 0.3774], ["C", 0.8333, 0.0, 0.3774], ["C", 0.6667, 0.1667, 0.3774], ["C", 0.8333, 0.5, 0.3774], ["C", 0.0, 0.8333, 0.3774], ["C", 0.0, 0.3333, 0.3774], ["H", 0.1667, 0.6667, 0.3532], ["H", 0.3333, 0.0, 0.3532], ["H", 0.1667, 0.1667, 0.3532], ["H", 0.3333, 0.5, 0.3532], ["H", 0.5, 0.8333, 0.3532], ["H", 0.5, 0.3333, 0.3532], ["H", 0.6667, 0.6667, 0.3532], ["H", 0.8333, 0.0, 0.3532], ["H", 0.6667, 0.1667, 0.3532], ["H", 0.8333, 0.5, 0.3532], ["H", 0.0, 0.8333, 0.3532], ["H", 0.0, 0.3333, 0.3532], ["Si", 0.9996, 0.4986, 0.9997], ["Si", 0.1655, 0.8302, 0.0008], ["Si", 0.0016, 0.0009, 0.0009], ["Si", 0.1687, 0.3311, 0.001], ["Si", 0.3331, 0.6642, 0.9995], ["Si", 0.3291, 0.1627, 0.0005], ["Si", 0.4994, 0.5001, 0.0007], ["Si", 0.6705, 0.8344, 0.0005], ["Si", 0.4962, 0.0006, 0.9987], ["Si", 0.6712, 0.3337, 0.9995], ["Si", 0.8318, 0.665, 0.9996], ["Si", 0.8321, 0.164, 0.0011], ["C", 0.1669, 0.6646, 0.014], ["C", 0.3312, 0.9979, 0.0147], ["C", 0.1664, 0.1652, 0.0154], ["C", 0.3338, 0.4997, 0.0146], ["C", 0.5006, 0.8339, 0.0125], ["C", 0.5003, 0.3318, 0.0127], ["C", 0.6663, 0.6658, 0.0144], ["C", 0.8348, 0.9997, 0.0153], ["C", 0.6649, 0.1645, 0.0137], ["C", 0.8349, 0.5006, 0.0143], ["C", 0.9992, 0.832, 0.0135], ["C", 0.0003, 0.3323, 0.0136], ["Si", 0.1666, 0.6661, 0.0568], ["Si", 0.333, 0.9996, 0.057], ["Si", 0.1664, 0.1661, 0.0574], ["Si", 0.3335, 0.5001, 0.057], ["Si", 0.5001, 0.8336, 0.0562], ["Si", 0.5001, 0.333, 0.0564], ["Si", 0.6666, 0.6665, 0.0569], ["Si", 0.8337, 0.9999, 0.0574], ["Si", 0.6659, 0.1659, 0.0566], ["Si", 0.8337, 0.5002, 0.0567], ["Si", 0.9997, 0.833, 0.0567], ["Si", 0.9999, 0.3332, 0.0567], ["C", 0.1667, 0.5, 0.071], ["C", 0.3333, 0.8333, 0.071], ["C", 0.1667, 1.0, 0.071], ["C", 0.3333, 0.3333, 0.071], ["C", 0.5, 0.6667, 0.071], ["C", 0.5, 0.1667, 0.071], ["C", 0.6667, 0.5, 0.071], ["C", 0.8333, 0.8333, 0.071], ["C", 0.6667, 1.0, 0.071], ["C", 0.8333, 0.3333, 0.071], ["C", 0.0, 0.6667, 0.071], ["C", 0.0, 0.1667, 0.071], ["Si", 0.1667, 0.5, 0.1138], ["Si", 0.3333, 0.8333, 0.1138], ["Si", 0.1667, 1.0, 0.1138], ["Si", 0.3333, 0.3333, 0.1138], ["Si", 0.5, 0.6667, 0.1138], ["Si", 0.5, 0.1667, 0.1138], ["Si", 0.6667, 0.5, 0.1138], ["Si", 0.8333, 0.8333, 0.1138], ["Si", 0.6667, 1.0, 0.1138], ["Si", 0.8333, 0.3333, 0.1138], ["Si", 0.0, 0.6667, 0.1138], ["Si", 0.0, 0.1667, 0.1138], ["C", 0.1667, 0.6667, 0.128], ["C", 0.3333, 0.0, 0.128], ["C", 0.1667, 0.1667, 0.128], ["C", 0.3333, 0.5, 0.128], ["C", 0.5, 0.8333, 0.128], ["C", 0.5, 0.3333, 0.128], ["C", 0.6667, 0.6667, 0.128], ["C", 0.8333, 0.0, 0.128], ["C", 0.6667, 0.1667, 0.128], ["C", 0.8333, 0.5, 0.128], ["C", 0.0, 0.8333, 0.128], ["C", 0.0, 0.3333, 0.128], ["Si", 0.1667, 0.6667, 0.1707], ["Si", 0.3333, 0.0, 0.1707], ["Si", 0.1667, 0.1667, 0.1707], ["Si", 0.3333, 0.5, 0.1707], ["Si", 0.5, 0.8333, 0.1707], ["Si", 0.5, 0.3333, 0.1707], ["Si", 0.6667, 0.6667, 0.1707], ["Si", 0.8333, 0.0, 0.1707], ["Si", 0.6667, 0.1667, 0.1707], ["Si", 0.8333, 0.5, 0.1707], ["Si", 0.0, 0.8333, 0.1707], ["Si", 0.0, 0.3333, 0.1707], ["C", 1.0, 0.5, 0.1848], ["C", 0.1667, 0.8333, 0.1848], ["C", 0.0, 0.0, 0.1848], ["C", 0.1667, 0.3333, 0.1848], ["C", 0.3333, 0.6667, 0.1848], ["C", 0.3333, 0.1667, 0.1848], ["C", 0.5, 0.5, 0.1848], ["C", 0.6667, 0.8333, 0.1848], ["C", 0.5, 1.0, 0.1848], ["C", 0.6667, 0.3333, 0.1848], ["C", 0.8333, 0.6667, 0.1848], ["C", 0.8333, 0.1667, 0.1848], ["Si", 1.0, 0.5, 0.2276], ["Si", 0.1667, 0.8333, 0.2276], ["Si", 0.0, 0.0, 0.2276], ["Si", 0.1667, 0.3333, 0.2276], ["Si", 0.3333, 0.6667, 0.2276], ["Si", 0.3333, 0.1667, 0.2276], ["Si", 0.5, 0.5, 0.2276], ["Si", 0.6667, 0.8333, 0.2276], ["Si", 0.5, 1.0, 0.2276], ["Si", 0.6667, 0.3333, 0.2276], ["Si", 0.8333, 0.6667, 0.2276], ["Si", 0.8333, 0.1667, 0.2276], ["C", 0.1667, 0.6667, 0.2418], ["C", 0.3333, 0.0, 0.2418], ["C", 0.1667, 0.1667, 0.2418], ["C", 0.3333, 0.5, 0.2418], ["C", 0.5, 0.8333, 0.2418], ["C", 0.5, 0.3333, 0.2418], ["C", 0.6667, 0.6667, 0.2418], ["C", 0.8333, 0.0, 0.2418], ["C", 0.6667, 0.1667, 0.2418], ["C", 0.8333, 0.5, 0.2418], ["C", 0.0, 0.8333, 0.2418], ["C", 0.0, 0.3333, 0.2418], ["H", 0.1667, 0.6667, 0.266], ["H", 0.3333, 0.0, 0.266], ["H", 0.1667, 0.1667, 0.266], ["H", 0.3333, 0.5, 0.266], ["H", 0.5, 0.8333, 0.266], ["H", 0.5, 0.3333, 0.266], ["H", 0.6667, 0.6667, 0.266], ["H", 0.8333, 0.0, 0.266], ["H", 0.6667, 0.1667, 0.266], ["H", 0.8333, 0.5, 0.266], ["H", 0.0, 0.8333, 0.266], ["H", 0.0, 0.3333, 0.266], ["Ti", 0.2184, 0.4067, 0.8794], ["O", 0.7513, 0.9664, 0.9057], ["O", 0.6868, 0.3336, 0.6564], ["O", 0.1856, 0.8364, 0.6555], ["Ti", 0.84, 0.0099, 0.9436], ["O", 0.481, 0.5154, 0.6555], ["O", 0.6268, 0.7658, 0.8433], ["O", 0.3586, 0.396, 0.8091], ["Ti", 0.8282, 0.4107, 0.9313], ["Ti", 0.014, 0.0147, 0.6965], ["Ti", 0.6217, 0.2462, 0.8376], ["O", 0.7852, 0.427, 0.8528], ["O", 0.2642, 0.5118, 0.7604], ["Ga", 0.6919, 0.8007, 0.8823], ["Ga", 0.1157, 0.4165, 0.7844], ["O", 0.2782, 0.8278, 0.9138], ["O", 0.7324, 0.1684, 0.8236], ["O", 0.2458, 0.0724, 0.9106], ["Ti", 0.5616, 0.0484, 0.7425], ["O", 0.573, 0.659, 0.9128], ["O", 0.6738, 0.0104, 0.7694], ["O", 0.3242, 0.6521, 0.9623], ["O", 0.3201, 0.5503, 0.8543], ["O", 0.7517, 0.7249, 0.7609], ["Ga", 0.6712, 0.1595, 0.6789], ["O", 0.5529, 0.4839, 0.8542], ["O", 0.5573, 0.2856, 0.8053], ["O", 0.3155, 0.3643, 0.9134], ["O", 0.99, 0.5666, 0.9103], ["O", 0.472, 0.0047, 0.9619], ["O", 0.8261, 0.6622, 0.9627], ["O", 0.36, 0.3614, 0.7028], ["Ti", 0.1539, 0.6458, 0.9313], ["O", 0.8383, 0.1815, 0.6564], ["O", 0.2325, 0.5453, 0.9117], ["O", 0.6482, 0.2435, 0.7525], ["O", 0.3229, 0.1388, 0.6554], ["O", 0.8474, 0.7198, 0.8187], ["O", 0.3041, 0.8361, 0.703], ["Ti", 0.7456, 0.7836, 0.7994], ["Ti", 0.9925, 0.5013, 0.8485], ["Ga", 0.2236, 0.983, 0.7505], ["Ga", 0.7196, 0.5362, 0.8738], ["O", 0.8464, 0.3316, 0.7019], ["O", 0.9927, 0.6465, 0.7032], ["O", 0.0185, 0.1598, 0.9169], ["Ti", 0.3126, 0.9721, 0.9387], ["O", 0.3051, 0.1423, 0.9636], ["O", 0.7008, 0.4728, 0.9132], ["O", 0.001, 0.5, 0.9623], ["Ti", 0.1911, 0.1993, 0.9355], ["O", 0.4933, 0.4171, 0.7532], ["O", 0.8728, 0.9853, 0.8023], ["Ga", 0.2777, 0.1121, 0.8696], ["O", 0.0487, 0.2468, 0.8071], ["O", 0.9016, 0.0724, 0.8576], ["O", 0.385, 0.969, 0.7571], ["Ti", 0.8291, 0.3769, 0.7432], ["O", 0.6399, 0.0023, 0.7076], ["Ga", 0.6591, 0.8344, 0.6984], ["Ti", 0.1763, 0.6737, 0.6848], ["O", 0.0066, 0.1697, 0.7058], ["O", 0.9992, 0.5085, 0.6554], ["O", 0.5018, 0.0224, 0.656], ["O", 0.4988, 0.6607, 0.7145], ["O", 0.0658, 0.687, 0.8558], ["O", 0.8001, 0.2627, 0.9085], ["Ti", 0.8373, 0.5151, 0.6792], ["O", 0.7098, 0.4838, 0.7111], ["O", 0.9241, 0.2996, 0.7655], ["O", 0.168, 0.3495, 0.6562], ["O", 0.0518, 0.5009, 0.8122], ["O", 0.8424, 0.8542, 0.7089], ["Ti", 0.3268, 0.0063, 0.6816], ["O", 0.0054, 0.0017, 0.6562], ["O", 0.0314, 0.3643, 0.8706], ["O", 0.3178, 0.6593, 0.6565], ["Ga", 0.3867, 0.554, 0.9347], ["O", 0.2509, 0.1296, 0.7759], ["Ti", 0.8823, 0.6978, 0.7393], ["O", 0.537, 0.6604, 0.7925], ["Ga", 0.0104, 0.3197, 0.6832], ["O", 0.5012, 0.1604, 0.7047], ["O", 0.6939, 0.3402, 0.9632], ["O", 0.0032, 0.0137, 0.9633], ["Ga", 0.5155, 0.3435, 0.7149], ["O", 0.8236, 0.6438, 0.655], ["Ga", 0.4549, 0.5774, 0.7543], ["Ti", 0.3489, 0.5012, 0.6843], ["O", 0.1679, 0.5027, 0.7], ["O", 0.6976, 0.8474, 0.9637], ["Ga", 0.8903, 0.1762, 0.8893], ["O", 0.1689, 0.8236, 0.9631], ["O", 0.8332, 0.738, 0.8803], ["O", 0.5013, 0.5114, 0.9629], ["O", 0.1951, 0.022, 0.7096], ["Ga", 0.67, 0.595, 0.9383], ["Ti", 0.8236, 0.1319, 0.7926], ["Ti", 0.4748, 0.569, 0.832], ["O", 0.4603, 0.1499, 0.8607], ["Ga", 0.9786, 0.7919, 0.8497], ["O", 0.663, 0.8373, 0.6576], ["Ti", 0.4091, 0.2956, 0.7858], ["Ti", 0.0408, 0.1104, 0.8323], ["O", 0.8774, 0.5448, 0.7603], ["O", 0.8283, 0.1499, 0.9639], ["O", 0.0418, 0.8347, 0.7548], ["O", 0.1174, 0.9818, 0.8448], ["O", 0.1864, 0.3256, 0.9646], ["O", 0.2061, 0.2387, 0.8602]]}, "definitions": "The barrier for holes is the channel's valence edge less the insulator's, and that for electrons is the insulator's conduction edge less the channel's. By our own rule, the glass's valence edge passes over one filled level for every 20 anions, which in oxides usually puts it 0.2 to 0.7 eV under the highest, and with nitrogen can put it further. Its conduction edge passes over up to as many empty levels that are spread over fewer than ten atoms.", "run_times": ["r²SCAN and HSE06 on the channel's crystal (8 atoms): 8 s on 16 vCPUs (Intel Xeon).", "melt, quench and vibrations of the glass with PET-MAD, 6 runs (112 atoms): 2,426 to 2,593 s each on 4 vCPUs (AMD EPYC).", "r²SCAN relaxation of the glass in the DFT code, 6 runs (112 atoms): 169 to 519 s each on 16 vCPUs (AMD EPYC).", "levels of the glass in the DFT code, once with HSE06 and twice with dielectric-dependent PBE0, 6 runs (112 atoms): 354 to 638 s each on 16 vCPUs (AMD EPYC).", "melt and quench of the insulator on the channel with PET-MAD, 10 runs (278 atoms): 991 to 1,732 s each on 16 vCPUs (AMD EPYC, Intel Xeon).", "r²SCAN relaxation of the stack in the DFT code, 10 runs (374 atoms): 245 to 573 s each on 16 vCPUs (Intel Xeon)."]}